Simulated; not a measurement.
{"formula": "Tl3Sc2CrTe6", "space_group": "C2/m", "property": "orbital make-up of the electronic states", "method": {"name": "r²SCAN+rVV10, with Löwdin's projections of the states", "program": "our DFT code", "known_error": "In our tests on 61 crystals, our DFT code and VASP agreed within 0.05 eV on a centre and 1 point on a share nine times in ten, but another choice of orbitals often changes a share by 10 to 60% of itself, and typically moves a centre by 0.1 eV, or by 0.3 for an early metal's d and 0.7 for a metal's p."}, "notes": ["Our DFT code projects the states on free atoms' orbitals, made orthogonal by Löwdin's method, and our own script averages over energy, so counts and shares are approximate.", "A shell's centre is the mean energy of the middle 80% of its filled states, over all its element's atoms, and its marks are the means around their 10% and 90% points. Its count includes its share of the bonds, so a formally empty shell has one too.", "Energies are from the Fermi level, and states are counted down to −17 eV. A shell may have gaps between its marks, so its centre is a mean and needn't be a level. Weight in a distant band can pull a mark far out, and the centre too.", "Densities of states are of both spins, and are converged to about 5%, except beside narrow peaks and in dips. Those at the Fermi level are averaged over about 0.1 eV, so beside a steep edge they take in its tail.", "The rest of the states lies in shells that aren't named, such as most elements' outer s, or in no orbital, as between the atoms. Most metals' empty p shells aren't projected on, so their neighbours' counts and shares take in part of that weight.", "The d shell of Sc is wide enough to take in part of the neighbours' states, so its weight in the filled states and at the Fermi level can be too high.", "These states are calculated without spin–orbit coupling, which would split Te 5p and Tl 6p.", "The remaining notes are on the crystal's structure and ground state.", "r²SCAN+rVV10 can give a metal moments that are too large, or that the real one lacks, and can choose the wrong order."], "structure": {"cell": {"a": 7.241, "b": 12.54, "c": 8.333, "beta": 106.86}, "sites": [["Tl", "2a", 0, 0, 0], ["Tl", "4g", 0, 0.326, 0], ["Sc", "4h", 0, 0.1656, 0.5], ["Cr", "2d", 0, 0.5, 0.5], ["Te", "4i", 0.2476, 0, 0.7046], ["Te", "8j", 0.2253, 0.3399, 0.6973]], "relaxed_in": "r²SCAN+rVV10", "starting_structure": "a calculated one from the Alexandria database"}, "values": {"filled_shells": {"Tl 6s": {"electrons_per_atom": 1.9, "centre_eV": -5.59, "lower_mark_eV": -7.1, "upper_mark_eV": -1.8}, "Tl 6p": {"electrons_per_atom": 1.1, "centre_eV": null, "lower_mark_eV": null, "upper_mark_eV": -2.0}, "Sc 3d": {"electrons_per_atom": 1.7, "centre_eV": -2.7, "lower_mark_eV": null, "upper_mark_eV": -1.5}, "Cr 3d": {"electrons_per_atom": 4.8, "centre_eV": -2.63, "lower_mark_eV": -4.1, "upper_mark_eV": -1.6}, "Te 5s": {"electrons_per_atom": 1.7, "centre_eV": -11.4, "lower_mark_eV": -12.3, "upper_mark_eV": -9.5}, "Te 5p": {"electrons_per_atom": 4.6, "centre_eV": -2.88, "lower_mark_eV": -5.0, "upper_mark_eV": -1.4}}, "states_at_the_fermi_level_per_eV_per_atom": 0.11, "mean_states_per_eV_per_atom_in_ranges_from_the_fermi_level": {"−1.5 to 0 eV": 0.25, "−0.3 to 0 eV": 0.053, "0 to 0.3 eV": 0.28, "0 to 1.5 eV": 0.59}, "shares_at_the_fermi_level_percent": {"Te 5p": 34, "Cr 3d": 32, "Tl 6p": 14, "Sc 3d": 9, "Te 5s": 5, "Tl 6s": 4, "the rest": 3}, "states_at_the_fermi_level_per_eV_per_atom_of_its_element": {"Tl 6s": 0.019, "Tl 6p": 0.061, "Sc 3d": 0.059, "Cr 3d": 0.42, "Te 5s": 0.011, "Te 5p": 0.074}}, "ground_state": {"method": "r²SCAN+rVV10", "program": "our DFT code", "energy_above_hull_meV_per_atom": 23, "magnetic_order": "ferromagnetic"}, "notes_on_the_results": {"notes": ["Part of Tl 6p lies far down, among the s bands, which pull its lower mark down to −11.6 eV, and can pull its centre too, which comes out at −5.08 eV, so neither is given as a value.", "Part of Sc 3d lies far down, among the s bands, which pull its lower mark down to −7.5 eV, so that isn't given as a value.", "Within 1.5 eV of the Fermi level the density of states, per eV and atom and averaged over about 0.1 eV, is highest (1.50) at +1.20 eV. Within 1.5 eV of the Fermi level it is lowest (0.045) at −0.20 eV.", "The remaining notes are on the crystal's structure and ground state.", "Spin–orbit coupling takes the ground state's density of states at the Fermi level from 0.11 to 0.13 per eV per atom."]}, "run_times": {"this_property": ["Our DFT code, r²SCAN+rVV10 single point with density of states (12 atoms, 180 k-points, 1,089-point k-mesh for the density of states, spin-polarised): 4.2 min on 16 vCPUs (Intel Xeon)."]}}